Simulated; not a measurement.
{"formula": "Tl2PmTbS4", "space_group": "P2/m", "property": "electric field gradients and quadrupole couplings", "method": {"name": "r²SCAN+rVV10", "program": "our DFT code", "known_error": "In our tests on 74 crystals, 83 quadrupole couplings of various elements lay typically 10% from the measured ones, and within 25% four times in five, though small ones can be far off."}, "notes": ["The gradients are for atoms at rest. Vzz is the tensor's principal value of largest size. A coupling is the size of eQVzz/h, for the isotope's tabulated quadrupole moment Q (Stone, IAEA, INDC(NDS)-0833, 2021). A site's number counts its element's sites in the structure's order.", "Spin–orbit coupling is left out, which can move the gradients at and beside Tl. In our tests it moved some heavy elements' by next to nothing, and Bi's in Bi₂Se₃ by over half.", "We haven't compared a gradient at Tl1 and Tl2 with measurement, so the known error doesn't cover it.", "Any hyperfine field from the 4f moments of Pm and Tb is left out.", "The remaining notes are on the crystal's structure and ground state.", "Pm and Tb are calculated as trivalent, with their 4f electrons held in the core, so those moments and levels are left out. Their PAW files are pslibrary's, regenerated with an added f projector that was set by agreement with VASP.", "The gap in r²SCAN+rVV10 is typically 20 to 30% too narrow, by our tests.", "The ground state's values with spin–orbit coupling are our DFT code's without it, plus the changes that VASP finds in r²SCAN, since our DFT code can't add it with our PAW files that hold 4f electrons in the core."], "structure": {"cell": {"a": 7.031, "b": 4.058, "c": 7.806, "beta": 107.46}, "sites": [["Tl", "1a", 0, 0, 0], ["Tl", "1e", 0.5, 0.5, 0], ["Pm", "1f", 0, 0.5, 0.5], ["Tb", "1g", 0.5, 0, 0.5], ["S", "2m", 0.2405, 0, 0.7047], ["S", "2n", 0.2714, 0.5, 0.2978]], "relaxed_in": "r²SCAN+rVV10", "starting_structure": "a calculated one from the Alexandria database"}, "values": {"sites": {"Tl1": {"Vzz_1e21_V_per_m2": -6.6, "asymmetry": 0.02}, "Tl2": {"Vzz_1e21_V_per_m2": -7.19, "asymmetry": 0.03}, "Pm": {"Vzz_1e21_V_per_m2": null}, "Tb": {"Vzz_1e21_V_per_m2": null}, "S1": {"Vzz_1e21_V_per_m2": 1.23, "asymmetry": 0.43, "Vzz_axis": "at 49° to its shortest bond (to Tb)", "isotope": "33S", "quadrupole_coupling_size_MHz": 2.06, "highest_NQR_line_MHz": 1.06}, "S2": {"Vzz_1e21_V_per_m2": 0.96, "asymmetry": 0.63, "Vzz_axis": "at 54° to its shortest bond (to Tb)", "isotope": "33S", "quadrupole_coupling_size_MHz": 1.61, "highest_NQR_line_MHz": 0.856}}}, "ground_state": {"method": "r²SCAN+rVV10", "program": "our DFT code", "energy_above_hull_meV_per_atom": 2, "magnetic_order_without_4f_moments": "none"}, "notes_on_the_results": {"notes": ["In 10²¹ V/m², Vzz comes out as +4.08 (asymmetry 0.30) at Pm and +3.25 (asymmetry 0.24) at Tb. That isn't given as a value, since the 4f electrons are frozen as a round shell, which leaves out their own gradient.", "By Löwdin's projections, S1's p orbital along the axis of Vzz holds 1.56 electrons, and the two across it 1.59 each on average; S2's p orbital along the axis of Vzz holds 1.56 electrons, and the two across it 1.60 each on average. These counts move charge from anions to cations, so they compare only between sites with like neighbours, and to about 0.03 electron. In our tests an imbalance of under 0.2 electron followed the gradient poorly."]}, "run_times": {"this_property": ["Our DFT code, r²SCAN+rVV10 single point with electric field gradients (8 atoms, 200 k-points): 29 s on 4 vCPUs (Intel Xeon).", "Our DFT code, r²SCAN+rVV10 single point (8 atoms, 200 k-points): 41 s on 4 vCPUs (Intel Xeon).", "Together these used 4.7 vCPU-minutes."]}}